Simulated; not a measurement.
{"formula": "InNb3O9", "space_group": "P2_1", "property": "effective masses", "method": {"name": "r²SCAN without spin–orbit coupling or phonons, as the bare bands' conductivity masses, averaged over each edge's carriers at 300 K", "program": "The DFT code and BoltzTraP2 26.3.1", "known_error": "We have no test on bands as narrow as its holes', whose masses depend strongly on the functional, and whose real carriers often hop as small polarons, while in our tests the electrons' masses of 12 semiconductors were 8% off HSE06's."}, "notes": ["A carrier's mass is the harmonic mean over directions.", "The distance to the next band is the least at one k-point, among the states within 0.1 eV of the edge.", "Coordinates of k are in the reciprocal axes of the conventional cell.", "The remaining notes are on the crystal's structure and ground state.", "In a wide-gap oxide of Ti, V, Nb, Ta, Mo or W, the gap in r²SCAN is typically 0 to 15% below the measured edge of absorption, by our tests."], "values": {"electron_mass_mₑ": 1.2, "electron_masses_by_direction_mₑ": {"at 21° from a": 0.77, "at 10° from [101]": 1.3, "along b": 2.5}, "electron_density_of_states_mass_mₑ": 1.3, "effective_density_of_conduction_states_at_300_K_per_cm3": 3.5e+19, "conduction_bottom_at": "zone-boundary point k = (0.5, 0, −0.5)", "distance_to_the_next_conduction_band_eV": 0.29, "hole_mass_mₑ": 5.3, "hole_masses_by_direction_mₑ": {"along b": 3.4, "at 22° from a": 4.7, "at 8° from [101]": 18}, "hole_density_of_states_mass_mₑ": 10, "effective_density_of_valence_states_at_300_K_per_cm3": 8.3e+20, "valence_top_at": "near k = (0.01, 0.36, −0.49)", "distance_to_the_next_valence_band_eV": 0.0}, "structure": {"cell": {"a": 5.095, "b": 7.496, "c": 8.265, "beta": 91.67}, "sites": [["In", "2a", 0.0255, 0, 0.4447], ["Nb", "2a", 0.0096, 0.1989, 0], ["Nb", "2a", 0.4703, 0.7595, 0.6941], ["Nb", "2a", 0.482, 0.243, 0.7011], ["O", "2a", 0.1183, 0.9743, 0.9759], ["O", "2a", 0.1535, 0.6569, 0.7815], ["O", "2a", 0.1513, 0.2956, 0.7919], ["O", "2a", 0.248, 0.2903, 0.4734], ["O", "2a", 0.2661, 0.6808, 0.4715], ["O", "2a", 0.3224, 0.2919, 0.1246], ["O", "2a", 0.3306, 0.6679, 0.1184], ["O", "2a", 0.3201, 0.988, 0.6512], ["O", "2a", 0.3877, 0.9856, 0.3156]], "relaxed_in": "r²SCAN", "starting_structure": "a calculated one from the Alexandria database"}, "ground_state": {"method": "r²SCAN", "program": "dft", "energy_above_hull_meV_per_atom": 58, "magnetic_order": "none"}, "run_times": {"this_property": ["r²SCAN single point with band energies, 5 runs (26 atoms, 36 k-points): from 39 s (bands at 63 k-points) to 75 s (bands at 320 k-points) on 16 vCPUs, summing to 4.8 min.", "r²SCAN single point with band energies (26 atoms, 36 k-points, bands at 1 k-point): 31 s on 4 vCPUs (AMD EPYC).", "BoltzTraP2, band interpolation and Boltzmann transport (26 atoms, 13 bands, 572 irreducible k-points): 12 s on 4 vCPUs (AMD EPYC).", "Together these used 80 vCPU-minutes."]}}